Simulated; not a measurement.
{"material": "amorphous SiO₂/largely crystalline HfO₂ with an oxide layer of 75% Mo and 25% Dy", "family": "dipole layers between amorphous silica and largely crystalline hafnia", "design": {"dopant": "Mo", "codopant": "Dy", "share": 25}, "added_cations_1e14_per_cm2": {"Dy": 1.81, "Mo": 5.44}, "method": "Learned potentials made this structure. NEP89 quenched the two films, and PET-MAD relaxed them, and then, with every mass set to 25 u, melted the middle of the stack at 5000 K, held it at 3200 K for 4.5 ps, cooled it to 1400 K in 9 ps and then to 100 K, and relaxed it. r²SCAN in our DFT code at 500 eV (PAW, Γ point, dipole correction) then relaxed it for up to 12 steps, towards 0.12 eV/Å. Atoms tagged 0 stayed where the potentials put them, and those tagged 2 moved as one body. The undoped stacks' and crystalline oxides' values were calculated beforehand in our DFT code, with the same PAW files. A threshold shift is the vacuum step of a blank, which is the same stack with a layer of HfO₂, less this stack's. The learned potential is poor for open 4f shells, so it melted Y in place of Dy, and only the DFT relaxation tells the two apart. There Dy is trivalent, with its 4f electrons held in the core, so their levels are left out of the gap.", "check_against_measurements": "This method missed its check: for six elements, differences between mean shifts were 0.32 V off, where 0.25 was allowed and predicting no change gives 0.44. That supports a large change's direction, and not its size. The other quantities are unchecked. Measured with Dy alone, in other stacks: about −0.25 V from a 1 nm cap, of which an unknown share reached the interface (Van Elshocht et al., Journal of Vacuum Science and Technology B 27, 209, 2009). No measured shift was compared for Mo.", "limits": "There is no silicon channel, gate metal or fixed charge, and the layer was put at the interface by hand. The potentials have no explicit long-range electrostatics. PET-MAD's energies favour large dipoles more than r²SCAN's do, so it probably exaggerates differences between layers. The slab's free faces can set its gap. The melt's height is fixed by an assumed volume for each oxide, which the added thickness mostly repeats.", "note": "This is one small glass. Its step scatters from glass to glass by 0.6 to 1.2 V, depending on the layer, so only the mean of many is a prediction. A state's shares are as our DFT code divides it among the atoms, and another division would give other shares.", "caution": "Some of these results are doubtful; see the notes after them.", "zero_of_the_shifts": "The blank only adds HfO₂ to HfO₂, which should shift nothing, yet its vacuum step lies 0.26 ± 0.05 V from that of the stack with no layer, for an unknown cause. So the zero of these shifts is unsure by about that much, and those from the blank were mostly more negative than the measured ones. This layer's mean shift is negative from the blank and positive from the stack with no layer, so the calculation doesn't show which way it moves a threshold.", "threshold_shift_of_all_cells_V": {"mean": -0.153, "standard_error": 0.077, "cells": 123, "mean_from_the_stack_with_no_layer": 0.105}, "r2SCAN": {"vacuum_step_hafnia_less_silica_eV": -1.948, "slab_gap_eV": 2.258, "highest_filled_state_shares": {"O": 0.95, "Si": 0.0, "Hf": 0.05, "Mo": 0.0, "Dy": 0.0}, "lowest_empty_state_shares": {"O": 0.37, "Si": 0.0, "Hf": 0.04, "Mo": 0.59, "Dy": 0.0}, "threshold_shift_V": 0.303, "largest_force_left_eV_per_angstrom": 0.713, "dopants": {"Dy": {"effective_coordination_number": 5.92, "oxygen_bond_angstrom": 2.252, "share_of_its_oxygens_on_Si": 0.31, "share_of_its_oxygens_on_Hf": 0.62}, "Mo": {"effective_coordination_number": 3.87, "oxygen_bond_angstrom": 1.788, "share_of_its_oxygens_on_Si": 0.08, "share_of_its_oxygens_on_Hf": 0.48}}, "Si_O_Si_bridges": 45, "oxygens_on_one_Si": 6, "O_O_bonds": 0}, "structure_from_the_learned_potentials": {"cell_angstrom": [10.5, 10.5, 30.0], "elements": "O O O O O O Si Si Si O O O Si O Si Si Si Si O O O O O Si O O O Si O O Si O O O Si O O O Si O O Si O O O O O Si Si O Si O O O O O Si O O Si O Si O Si Si Si O O Si O O O O Hf Hf O Hf Hf O O Hf O O O Hf O O O O O O O Hf O Hf O O O O O Hf Hf O O O Hf Hf Hf O Hf O Hf O O O Hf O Hf O O O O O Hf O O O O O Hf O O Hf O Hf O O O Hf O O Hf Hf O Mo O O Mo O O O O O O O Mo O O O O O O O Mo O O O Dy O Mo Mo Dy O", "tags": "11001100000011010001100001110101101101101100000100001011100001010101011112222112122221212122212121222122211211112112121221211112221211111111221211111111111111111111111111111", "positions_angstrom": [[0.655, 5.593, 11.883], [3.029, 5.336, 10.453], [2.245, 6.961, 5.821], [9.739, 0.756, 5.034], [9.701, 1.495, 9.482], [7.623, 10.3, 9.568], [4.377, 3.445, 6.602], [8.325, 4.834, 6.383], [2.793, 5.748, 6.749], [3.972, 4.904, 5.97], [1.731, 2.239, 8.672], [9.006, 8.667, 5.362], [5.315, 10.069, 12.079], [5.196, 1.006, 12.732], [6.05, 4.673, 8.61], [8.61, 0.744, 10.453], [5.438, 9.182, 6.438], [8.047, 7.608, 6.159], [8.058, 1.578, 6.805], [1.282, 1.163, 11.038], [3.505, 7.848, 10.339], [2.16, 9.079, 7.572], [0.265, 2.458, 6.611], [9.608, 6.411, 8.394], [4.755, 3.789, 8.162], [6.828, 3.951, 9.88], [2.762, 6.806, 12.618], [0.633, 10.135, 11.123], [3.973, 8.956, 5.763], [8.72, 4.294, 11.746], [6.451, 1.424, 6.683], [7.738, 1.885, 11.222], [2.654, 4.045, 12.692], [10.213, 9.863, 7.241], [10.022, 4.889, 10.993], [0.328, 3.662, 10.302], [1.187, 9.284, 5.164], [5.431, 6.028, 9.289], [6.299, 4.199, 14.244], [9.506, 5.06, 7.495], [9.466, 5.979, 9.923], [2.286, 5.391, 11.929], [5.422, 9.258, 8.082], [1.712, 4.614, 7.221], [3.032, 2.526, 6.488], [6.487, 8.022, 6.032], [5.645, 2.652, 5.971], [3.863, 6.437, 9.58], [9.346, 2.083, 5.945], [3.34, 6.514, 8.062], [2.411, 8.58, 6.036], [6.914, 4.845, 7.229], [6.629, 9.195, 12.505], [8.411, 7.38, 7.768], [0.607, 9.505, 9.654], [9.554, 10.373, 11.502], [0.644, 2.152, 9.875], [0.404, 7.352, 8.165], [8.251, 6.157, 5.446], [1.647, 2.975, 7.243], [6.047, 0.08, 5.879], [2.956, 8.222, 11.849], [5.942, 1.275, 8.216], [7.369, 3.472, 11.355], [10.173, 9.781, 5.62], [6.043, 10.388, 9.101], [8.738, 3.546, 5.461], [5.198, 10.304, 10.457], [0.667, 8.96, 8.185], [6.354, 3.681, 12.657], [8.515, 7.176, 12.963], [4.742, 3.782, 14.763], [9.016, 9.506, 21.322], [2.076, 4.484, 23.433], [9.073, 4.478, 23.44], [0.324, 0.343, 23.142], [0.329, 7.068, 24.535], [7.451, 8.079, 20.787], [7.416, 9.336, 19.201], [7.327, 5.593, 23.155], [7.272, 2.813, 17.154], [7.327, 0.344, 23.149], [5.578, 5.924, 24.966], [0.308, 3.064, 22.951], [3.825, 1.815, 24.534], [9.097, 4.237, 21.262], [2.074, 0.675, 24.952], [3.816, 1.543, 19.507], [5.572, 3.112, 24.919], [2.135, 9.654, 21.236], [2.084, 8.368, 24.898], [3.843, 8.317, 22.946], [0.32, 1.816, 24.534], [1.899, 7.172, 21.029], [3.834, 7.07, 24.534], [9.921, 6.726, 17.01], [9.08, 8.365, 24.912], [2.851, 0.78, 14.627], [2.08, 5.928, 24.958], [2.067, 3.114, 24.901], [5.579, 9.729, 23.43], [0.333, 8.451, 20.81], [9.076, 0.67, 24.959], [3.828, 0.344, 23.14], [5.584, 8.366, 24.909], [8.899, 0.231, 19.551], [5.637, 10.475, 18.878], [5.578, 4.479, 23.442], [7.045, 6.428, 17.252], [7.466, 2.908, 20.893], [0.294, 9.953, 19.414], [5.492, 4.966, 19.403], [5.57, 0.669, 24.957], [9.388, 7.237, 20.176], [3.489, 4.517, 18.633], [7.323, 1.816, 24.542], [9.289, 1.799, 20.68], [9.075, 9.729, 23.432], [3.709, 9.659, 19.392], [9.082, 5.922, 24.963], [3.833, 3.065, 22.953], [4.202, 6.482, 20.073], [3.831, 5.592, 23.15], [0.613, 3.405, 17.406], [2.514, 2.666, 16.486], [5.724, 4.064, 21.14], [1.664, 7.795, 15.551], [9.066, 3.113, 24.917], [7.321, 3.062, 22.956], [2.077, 9.734, 23.426], [8.568, 9.093, 16.517], [0.325, 5.59, 23.149], [3.736, 8.282, 20.854], [1.955, 4.345, 21.303], [3.823, 4.274, 16.576], [9.191, 3.824, 17.305], [1.686, 5.016, 16.502], [0.494, 10.088, 15.585], [2.267, 5.608, 19.808], [5.624, 9.056, 21.18], [0.323, 8.315, 22.949], [7.331, 7.07, 24.541], [0.358, 3.163, 20.789], [7.333, 8.314, 22.951], [1.806, 0.854, 16.021], [6.154, 8.204, 14.949], [7.226, 3.346, 15.262], [5.791, 7.377, 16.468], [2.391, 0.209, 17.536], [6.88, 6.4, 19.903], [5.583, 3.982, 17.458], [4.06, 9.14, 12.559], [1.57, 9.124, 11.957], [4.311, 6.301, 16.423], [1.044, 2.112, 18.949], [2.32, 0.701, 19.743], [0.47, 4.664, 19.157], [7.362, 3.842, 19.094], [8.7, 1.102, 17.672], [0.182, 1.882, 16.107], [5.42, 8.703, 17.578], [1.834, 7.198, 18.407], [6.088, 6.556, 11.873], [9.211, 0.103, 16.087], [6.479, 5.793, 14.405], [6.86, 1.16, 20.085], [6.033, 1.203, 17.445], [8.782, 5.638, 18.729], [1.764, 1.56, 21.172], [1.154, 6.788, 16.794], [6.852, 7.396, 13.127], [3.785, 2.387, 13.304], [8.302, 0.663, 14.79]]}, "structure_after_r2SCAN": {"cell_angstrom": [10.5, 10.5, 30.0], "elements": "O O O O O O Si Si Si O O O Si O Si Si Si Si O O O O O Si O O O Si O O Si O O O Si O O O Si O O Si O O O O O Si Si O Si O O O O O Si O O Si O Si O Si Si Si O O Si O O O O Hf Hf O Hf Hf O O Hf O O O Hf O O O O O O O Hf O Hf O O O O O Hf Hf O O O Hf Hf Hf O Hf O Hf O O O Hf O Hf O O O O O Hf O O O O O Hf O O Hf O Hf O O O Hf O O Hf Hf O Mo O O Mo O O O O O O O Mo O O O O O O O Mo O O O Dy O Mo Mo Dy O", "tags": "11001100000011010001100001110101101101101100000100001011100001010101011112222112122221212122212121222122211211112112121221211112221211111111221211111111111111111111111111111", "positions_angstrom": [[0.662, 5.691, 11.886], [3.042, 5.359, 10.507], [2.245, 6.961, 5.821], [9.739, 0.756, 5.034], [9.683, 1.569, 9.494], [7.614, 10.337, 9.591], [4.377, 3.445, 6.602], [8.325, 4.834, 6.383], [2.793, 5.748, 6.749], [3.972, 4.904, 5.97], [1.731, 2.239, 8.672], [9.006, 8.667, 5.362], [5.322, 10.203, 11.993], [5.145, 1.149, 12.59], [6.05, 4.673, 8.61], [8.618, 0.775, 10.466], [5.438, 9.182, 6.438], [8.047, 7.608, 6.159], [8.058, 1.578, 6.805], [1.287, 1.186, 11.013], [3.544, 7.859, 10.34], [2.16, 9.079, 7.572], [0.265, 2.458, 6.611], [9.608, 6.411, 8.394], [4.755, 3.789, 8.162], [6.91, 3.95, 9.815], [2.81, 6.881, 12.643], [0.667, 10.162, 11.114], [3.973, 8.956, 5.763], [8.802, 4.318, 11.741], [6.451, 1.424, 6.683], [7.758, 1.928, 11.254], [2.592, 4.156, 12.791], [10.213, 9.863, 7.241], [10.093, 4.923, 10.979], [0.417, 3.702, 10.321], [1.187, 9.284, 5.164], [5.418, 5.988, 9.362], [6.542, 4.759, 13.993], [9.506, 5.06, 7.495], [9.506, 5.982, 9.917], [2.279, 5.48, 11.973], [5.422, 9.258, 8.082], [1.712, 4.614, 7.221], [3.032, 2.526, 6.488], [6.487, 8.022, 6.032], [5.645, 2.652, 5.971], [3.855, 6.442, 9.582], [9.346, 2.083, 5.945], [3.34, 6.514, 8.062], [2.411, 8.58, 6.036], [6.914, 4.845, 7.229], [6.792, 9.548, 12.329], [8.411, 7.38, 7.768], [0.599, 9.506, 9.656], [9.583, 10.408, 11.488], [0.652, 2.178, 9.875], [0.404, 7.352, 8.165], [8.251, 6.157, 5.446], [1.647, 2.975, 7.243], [6.047, 0.08, 5.879], [3.035, 8.285, 11.85], [5.942, 1.275, 8.216], [7.471, 3.524, 11.278], [10.173, 9.781, 5.62], [6.043, 10.395, 9.084], [8.738, 3.546, 5.461], [5.12, 10.348, 10.383], [0.667, 8.96, 8.185], [6.395, 3.938, 12.504], [9.091, 7.906, 13.03], [4.996, 4.519, 14.548], [9.301, 10.538, 21.04], [2.357, 5.507, 23.146], [9.354, 5.501, 23.153], [0.605, 1.366, 22.855], [0.61, 8.09, 24.248], [7.75, 9.106, 20.524], [7.697, 10.326, 18.905], [7.608, 6.616, 22.868], [7.531, 3.741, 16.95], [7.608, 1.367, 22.862], [5.859, 6.947, 24.679], [0.589, 4.087, 22.664], [4.106, 2.838, 24.248], [9.365, 5.262, 20.945], [2.355, 1.698, 24.665], [4.033, 2.59, 19.191], [5.854, 4.135, 24.632], [2.417, 10.675, 20.982], [2.365, 9.39, 24.611], [4.124, 9.34, 22.659], [0.601, 2.839, 24.247], [2.188, 8.197, 20.726], [4.115, 8.092, 24.247], [10.018, 7.516, 16.766], [9.361, 9.388, 24.625], [3.518, 1.679, 14.68], [2.361, 6.951, 24.671], [2.349, 4.137, 24.614], [5.86, 10.752, 23.143], [0.616, 9.484, 20.529], [9.357, 1.692, 24.672], [4.11, 1.367, 22.853], [5.865, 9.389, 24.622], [9.182, 1.237, 19.22], [5.906, 11.438, 18.64], [5.86, 5.502, 23.155], [7.058, 7.252, 17.325], [7.721, 3.895, 20.621], [0.592, 11.005, 19.183], [5.797, 6.008, 19.091], [5.852, 1.692, 24.67], [9.678, 8.274, 19.905], [3.768, 5.56, 18.321], [7.604, 2.838, 24.255], [9.551, 2.818, 20.365], [9.356, 10.752, 23.146], [3.962, 10.683, 19.139], [9.363, 6.945, 24.676], [4.114, 4.088, 22.666], [4.479, 7.535, 19.718], [4.112, 6.614, 22.863], [0.832, 4.4, 17.151], [2.754, 3.654, 16.294], [5.992, 5.091, 20.848], [1.613, 8.748, 15.236], [9.348, 4.136, 24.63], [7.602, 4.085, 22.67], [2.358, 10.756, 23.139], [9.522, 10.145, 16.656], [0.606, 6.613, 22.862], [4.016, 9.29, 20.576], [2.225, 5.382, 21.011], [4.08, 5.245, 16.29], [9.416, 4.787, 17.08], [1.887, 5.991, 16.201], [0.968, 11.217, 15.031], [2.537, 6.634, 19.499], [5.905, 10.091, 20.881], [0.604, 9.338, 22.662], [7.612, 8.092, 24.254], [0.644, 4.157, 20.505], [7.614, 9.337, 22.664], [2.216, 1.851, 15.798], [6.829, 8.775, 14.885], [7.538, 4.019, 15.002], [6.022, 8.295, 16.326], [2.53, 1.148, 17.354], [7.19, 7.366, 19.832], [5.829, 4.919, 17.146], [4.22, 9.124, 12.548], [1.67, 9.195, 11.928], [4.551, 7.26, 16.034], [1.284, 3.12, 18.699], [2.58, 1.711, 19.482], [0.741, 5.654, 18.892], [7.595, 4.817, 18.835], [8.978, 2.122, 17.377], [0.472, 2.81, 15.927], [5.641, 9.74, 17.283], [1.976, 8.173, 18.09], [7.158, 7.033, 11.376], [9.731, 1.13, 15.824], [6.788, 6.331, 13.894], [7.14, 2.147, 19.818], [6.291, 2.15, 17.219], [9.056, 6.552, 18.628], [2.056, 2.59, 20.92], [1.232, 7.721, 16.508], [7.422, 7.846, 12.816], [4.286, 2.957, 13.066], [8.597, 1.231, 14.583]]}, "notes_on_the_results": {"known_limit": "Where our DFT code holds a lanthanide's 4f shell in the core, it uses pslibrary's PAW files with an added f projector. That projector was set by agreement with VASP, so a repeat in VASP isn't wholly independent. "}, "run_times": ["melt and quench of 2 cells with the learned potential PET-MAD, 64 runs (173 atoms): 3,286 to 8,444 s each on 4 vCPUs (AMD EPYC, Intel Xeon).", "r²SCAN relaxation in our DFT code, 126 runs (173 atoms): 131 to 970 s each on 16 vCPUs (AMD EPYC, Intel Xeon).", "HSE06 single point in our DFT code, 4 runs (173 atoms): 811 to 1,374 s each on 16 vCPUs (AMD EPYC, Intel Xeon)."]}